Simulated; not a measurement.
{"formula": "In2IrO6", "space_group": "Pnnm", "property": "electronic permittivity and Born charges", "method": {"name": "HSE06 perturbation theory, with the ions held, on the structure from r²SCAN, in its magnetic order and averaged over that order's domains", "program": "dft", "known_error": "In our tests of HSE06 on 15 magnetic insulators, beside four in which it gave no value or didn't finish, the electronic permittivity was typically 6% from the measured one, and no crystal's mean error was much over 10%, except in two compounds of Eu, whose values were 20 and 51% too high, but no tested crystal had a moment on a 4d or 5d metal."}, "notes": ["The indices and the reflectance, at normal incidence, hold well below the gap and above the vibrations, and the polarisability is by Clausius and Mossotti's relation. A single permittivity is a mean over directions, and the single index and the reflectance follow from the mean electronic permittivity. The principal indices are listed lowest first, and the birefringence is their spread.", "Tensors have x along a and y in the plane of a and b, and a Born tensor is that of the atom at its site's listed position, with a row for each direction of the field. An element's sites are numbered in the structure's order.", "The structure's stability wasn't tested in HSE06.", "The values leave out spin–orbit coupling.", "The remaining notes are on the crystal's structure and ground state.", "The magnetic orders were compared without spin–orbit coupling, which is strong on Ir, and can change which is lowest.", "r²SCAN can choose the wrong magnetic order, or give one to a crystal that really has none."], "caution": "Some of these results are doubtful; see the notes after them.", "values": {"electronic_permittivity": 6.34, "refractive_index": 2.52, "principal_refractive_indices": [2.17, 2.39, 2.935], "birefringence": 0.765, "reflectance_below_the_gap": 0.186, "electronic_polarisability_Å3_per_formula_unit": 18.2, "electronic_permittivity_tensor": [[4.71, 0, 0], [0, 8.61, 0], [0, 0, 5.71]], "born_charges_e": [{"site": "In", "mean": 3.8, "tensor": [[2.91, 0.31, 0], [0.36, 4.54, 0], [0, 0, 3.96]]}, {"site": "Ir", "mean": 7.4, "tensor": [[5.97, 1.03, 0], [-1.01, 8.65, 0], [0, 0, 7.59]]}, {"site": "O1", "mean": -2.5, "tensor": [[-1.23, 1.11, 0], [0.41, -4.56, 0], [0, 0, -1.71]]}, {"site": "O2", "mean": -2.5, "tensor": [[-2.33, -0.29, -1.4], [-0.28, -2.15, -0.94], [-1.32, -0.93, -3.02]]}]}, "structure": {"cell": {"a": 5.049, "b": 5.38, "c": 8.784}, "sites": [["In", "4e", 0, 0, 0.2004], ["Ir", "2c", 0, 0.5, 0], ["O", "4g", 0.1915, 0.1994, 0], ["O", "8h", 0.2123, 0.6581, 0.1575]], "relaxed_in": "r²SCAN", "starting_structure": "a calculated one from the Alexandria database"}, "ground_state": {"method": "r²SCAN", "program": "dft", "energy_above_hull_meV_per_atom": 86, "magnetic_order": "antiferromagnetic"}, "notes_on_the_results": {"notes": ["Where the gap without exact exchange is narrow or closed, as it is here, HSE06's electronic permittivity can be far off.", "The remaining notes are on the crystal's structure and ground state.", "Without a U, the gap in r²SCAN of a compound with moments on an open d shell can be several times too narrow."]}, "run_times": {"this_property": ["HSE06 single point (36 atoms, 3×3×3 k-mesh, spin-polarised): 96 s on 16 vCPUs (AMD EPYC).", "HSE06 DFPT permittivity and Born charges with their ground state (36 atoms, 3×3×3 k-mesh, further k-points of its own for the field's response, spin-polarised): 30 min on 32 vCPUs (AMD EPYC).", "Together these used 16 vCPU-hours."]}}